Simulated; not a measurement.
{"material": "amorphous La₀.₆Ga₀.₄O₁.₅ on 4H-SiC", "family": "amorphous insulators on GaN and silicon carbide", "design": {"channel": "4H-SiC", "host": "La", "guest": "Ga", "share": 0.4, "nitrogen": 0}, "what": "one periodic stack of amorphous La₀.₆Ga₀.₄O₁.₅ and 4H-SiC(0001), with two interfaces", "formula": "Ga15La23C120H24O69Si120", "method": "Quenched from the melt with the learned potential PET-MAD, and partly relaxed in r²SCAN with the channel's inner planes held. The barriers use this stack's line-up, HSE06 edges for the channel, and dielectric-dependent PBE0 edges for the vibrating glass. The channel is two mirrored halves, whose backs are capped with hydrogen and face each other across a gap.", "check_against_measurements": {"summary": "Barriers for holes were compared with 18 photoemission values from three groups, mostly of simple oxides on GaN. A change of insulator within one group's values was 0.63 eV off, against 1.03 eV for predicting no change, but among the metal oxides alone it was hardly better than predicting no change. Barriers for electrons failed the same check (1.6 eV off, no better than no change), and oxynitrides, the interface's own dipole and the other properties are unchecked.", "properties": {"barrier for holes": {"bar": "missed, with an error in a change of 0.63 eV, where 0.5 was allowed and predicting no change gives 1.03", "least_change_taken_as_resolved": "0.65 eV"}}, "failed": {"barrier for electrons": "an error in a change of 1.63 eV, against a bar of 0.50 and 1.60 for predicting no change"}}, "known_limit": "Against 12 measured cases on GaN and SiC, ten of this method's conduction edges were within about 0.8 eV, as often high as low. MgO's was about 3 eV too low, and that of an oxide of Al and Ti 1.5 eV too high. So a change in the barrier for electrons between insulators was no better than predicting none.", "caveats": ["By our own rule, a cell is partly crystallised if its cations' strongest Bragg peak is over half a perfect crystal's. Glassy ones have 0.15 to 0.4 of it, and some lie between.", "The hybrid's gaps of these glasses can miss those of real films by about 2 eV either way. Silica's is 9.9 eV against a measured 8.9 (Afanas'ev and Stesmans, 2000), and MgO's barriers on GaN are 2.3 eV for holes and 0.1 for electrons, against a measured 1.2 and 2.8 (Supardan and colleagues, 2019)."], "quench_ps": 13.8, "partly_crystallised": false, "strongest_bragg_peak_of_the_cations": 0.374, "barriers_ev": {"electrons": 1.083, "holes": 1.139}, "r2scan_gap_at_one_k_point_ev": 1.552, "largest_force_left_ev_angstrom": 0.324, "structure_from_learned_potential": {"lattice_angstrom": [[9.228, 5.328, 0.0], [-9.228, 5.328, 0.0], [0.0, 0.0, 45.853]], "sites_fractional": [["Si", 0.9975, 0.4958, 0.5986], ["Si", 0.1621, 0.8301, 0.5997], ["Si", 0.997, 0.0013, 0.6006], ["Si", 0.1669, 0.332, 0.6003], ["Si", 0.3316, 0.6631, 0.5978], ["Si", 0.3385, 0.1696, 0.5986], ["Si", 0.4998, 0.4988, 0.5977], ["Si", 0.6619, 0.8376, 0.5952], ["Si", 0.4939, 0.9942, 0.5972], ["Si", 0.6681, 0.3299, 0.597], ["Si", 0.8282, 0.6668, 0.5991], ["Si", 0.8305, 0.1618, 0.5978], ["C", 0.1636, 0.6639, 0.5849], ["C", 0.329, 0.9979, 0.5845], ["C", 0.1668, 0.1653, 0.5856], ["C", 0.3315, 0.4972, 0.5842], ["C", 0.4933, 0.8294, 0.5817], ["C", 0.5026, 0.3335, 0.5834], ["C", 0.6644, 0.6684, 0.5837], ["C", 0.8345, 0.0001, 0.5835], ["C", 0.6639, 0.1613, 0.5836], ["C", 0.8331, 0.5007, 0.5842], ["C", 0.9973, 0.834, 0.5855], ["C", 0.9985, 0.3304, 0.5845], ["Si", 0.166, 0.6662, 0.5435], ["Si", 0.3324, 0.9994, 0.5433], ["Si", 0.1664, 0.1662, 0.5439], ["Si", 0.3328, 0.4994, 0.5433], ["Si", 0.4984, 0.8327, 0.5419], ["Si", 0.5003, 0.3333, 0.5428], ["Si", 0.6663, 0.6668, 0.5429], ["Si", 0.8345, 0.0004, 0.5428], ["Si", 0.6659, 0.1653, 0.5427], ["Si", 0.8336, 0.5006, 0.5432], ["Si", 0.9996, 0.8339, 0.5438], ["Si", 0.0, 0.333, 0.5434], ["C", 0.1667, 0.5, 0.5291], ["C", 0.3333, 0.8333, 0.5291], ["C", 0.1667, 1.0, 0.5291], ["C", 0.3333, 0.3333, 0.5291], ["C", 0.5, 0.6667, 0.5291], ["C", 0.5, 0.1667, 0.5291], ["C", 0.6667, 0.5, 0.5291], ["C", 0.8333, 0.8333, 0.5291], ["C", 0.6667, 1.0, 0.5291], ["C", 0.8333, 0.3333, 0.5291], ["C", 0.0, 0.6667, 0.5291], ["C", 0.0, 0.1667, 0.5291], ["Si", 0.1667, 0.5, 0.4878], ["Si", 0.3333, 0.8333, 0.4878], ["Si", 0.1667, 1.0, 0.4878], ["Si", 0.3333, 0.3333, 0.4878], ["Si", 0.5, 0.6667, 0.4878], ["Si", 0.5, 0.1667, 0.4878], ["Si", 0.6667, 0.5, 0.4878], ["Si", 0.8333, 0.8333, 0.4878], ["Si", 0.6667, 1.0, 0.4878], ["Si", 0.8333, 0.3333, 0.4878], ["Si", 0.0, 0.6667, 0.4878], ["Si", 0.0, 0.1667, 0.4878], ["C", 0.1667, 0.6667, 0.4741], ["C", 0.3333, 0.0, 0.4741], ["C", 0.1667, 0.1667, 0.4741], ["C", 0.3333, 0.5, 0.4741], ["C", 0.5, 0.8333, 0.4741], ["C", 0.5, 0.3333, 0.4741], ["C", 0.6667, 0.6667, 0.4741], ["C", 0.8333, 0.0, 0.4741], ["C", 0.6667, 0.1667, 0.4741], ["C", 0.8333, 0.5, 0.4741], ["C", 0.0, 0.8333, 0.4741], ["C", 0.0, 0.3333, 0.4741], ["Si", 0.1667, 0.6667, 0.4329], ["Si", 0.3333, 0.0, 0.4329], ["Si", 0.1667, 0.1667, 0.4329], ["Si", 0.3333, 0.5, 0.4329], ["Si", 0.5, 0.8333, 0.4329], ["Si", 0.5, 0.3333, 0.4329], ["Si", 0.6667, 0.6667, 0.4329], ["Si", 0.8333, 0.0, 0.4329], ["Si", 0.6667, 0.1667, 0.4329], ["Si", 0.8333, 0.5, 0.4329], ["Si", 0.0, 0.8333, 0.4329], ["Si", 0.0, 0.3333, 0.4329], ["C", 1.0, 0.5, 0.4193], ["C", 0.1667, 0.8333, 0.4193], ["C", 0.0, 0.0, 0.4193], ["C", 0.1667, 0.3333, 0.4193], ["C", 0.3333, 0.6667, 0.4193], ["C", 0.3333, 0.1667, 0.4193], ["C", 0.5, 0.5, 0.4193], ["C", 0.6667, 0.8333, 0.4193], ["C", 0.5, 1.0, 0.4193], ["C", 0.6667, 0.3333, 0.4193], ["C", 0.8333, 0.6667, 0.4193], ["C", 0.8333, 0.1667, 0.4193], ["Si", 1.0, 0.5, 0.378], ["Si", 0.1667, 0.8333, 0.378], ["Si", 0.0, 0.0, 0.378], ["Si", 0.1667, 0.3333, 0.378], ["Si", 0.3333, 0.6667, 0.378], ["Si", 0.3333, 0.1667, 0.378], ["Si", 0.5, 0.5, 0.378], ["Si", 0.6667, 0.8333, 0.378], ["Si", 0.5, 1.0, 0.378], ["Si", 0.6667, 0.3333, 0.378], ["Si", 0.8333, 0.6667, 0.378], ["Si", 0.8333, 0.1667, 0.378], ["C", 0.1667, 0.6667, 0.3643], ["C", 0.3333, 0.0, 0.3643], ["C", 0.1667, 0.1667, 0.3643], ["C", 0.3333, 0.5, 0.3643], ["C", 0.5, 0.8333, 0.3643], ["C", 0.5, 0.3333, 0.3643], ["C", 0.6667, 0.6667, 0.3643], ["C", 0.8333, 0.0, 0.3643], ["C", 0.6667, 0.1667, 0.3643], ["C", 0.8333, 0.5, 0.3643], ["C", 0.0, 0.8333, 0.3643], ["C", 0.0, 0.3333, 0.3643], ["H", 0.1667, 0.6667, 0.3409], ["H", 0.3333, 0.0, 0.3409], ["H", 0.1667, 0.1667, 0.3409], ["H", 0.3333, 0.5, 0.3409], ["H", 0.5, 0.8333, 0.3409], ["H", 0.5, 0.3333, 0.3409], ["H", 0.6667, 0.6667, 0.3409], ["H", 0.8333, 0.0, 0.3409], ["H", 0.6667, 0.1667, 0.3409], ["H", 0.8333, 0.5, 0.3409], ["H", 0.0, 0.8333, 0.3409], ["H", 0.0, 0.3333, 0.3409], ["Si", 0.0021, 0.5061, 0.0], ["Si", 0.1677, 0.8336, 0.9985], ["Si", 0.0021, 0.0041, 0.9982], ["Si", 0.1702, 0.3381, 0.9989], ["Si", 0.3327, 0.6669, 0.0009], ["Si", 0.3373, 0.1709, 0.9983], ["Si", 0.4952, 0.5038, 0.0015], ["Si", 0.669, 0.8362, 0.9991], ["Si", 0.4995, 0.9996, 0.0018], ["Si", 0.6685, 0.334, 0.9986], ["Si", 0.8273, 0.6617, 0.9992], ["Si", 0.8342, 0.1687, 0.9994], ["C", 0.1679, 0.6701, 0.0144], ["C", 0.3323, 0.0015, 0.0135], ["C", 0.1692, 0.1693, 0.0127], ["C", 0.331, 0.5022, 0.0158], ["C", 0.5013, 0.833, 0.0141], ["C", 0.5023, 0.337, 0.0133], ["C", 0.6658, 0.6694, 0.0138], ["C", 0.835, 0.0026, 0.0134], ["C", 0.6675, 0.1678, 0.014], ["C", 0.8332, 0.4998, 0.0139], ["C", 0.9989, 0.8329, 0.0121], ["C", 0.0002, 0.3358, 0.0127], ["Si", 0.1667, 0.6674, 0.055], ["Si", 0.3325, 0.0002, 0.0546], ["Si", 0.1673, 0.1675, 0.0541], ["Si", 0.3324, 0.4998, 0.0556], ["Si", 0.5005, 0.8329, 0.055], ["Si", 0.5004, 0.3336, 0.0544], ["Si", 0.6667, 0.6675, 0.0547], ["Si", 0.8337, 0.0004, 0.0544], ["Si", 0.6672, 0.1673, 0.0548], ["Si", 0.8331, 0.4998, 0.0547], ["Si", 0.9999, 0.8332, 0.0539], ["Si", 0.0004, 0.3336, 0.0543], ["C", 0.1667, 0.5, 0.0685], ["C", 0.3333, 0.8333, 0.0685], ["C", 0.1667, 1.0, 0.0685], ["C", 0.3333, 0.3333, 0.0685], ["C", 0.5, 0.6667, 0.0685], ["C", 0.5, 0.1667, 0.0685], ["C", 0.6667, 0.5, 0.0685], ["C", 0.8333, 0.8333, 0.0685], ["C", 0.6667, 1.0, 0.0685], ["C", 0.8333, 0.3333, 0.0685], ["C", 0.0, 0.6667, 0.0685], ["C", 0.0, 0.1667, 0.0685], ["Si", 0.1667, 0.5, 0.1098], ["Si", 0.3333, 0.8333, 0.1098], ["Si", 0.1667, 1.0, 0.1098], ["Si", 0.3333, 0.3333, 0.1098], ["Si", 0.5, 0.6667, 0.1098], ["Si", 0.5, 0.1667, 0.1098], ["Si", 0.6667, 0.5, 0.1098], ["Si", 0.8333, 0.8333, 0.1098], ["Si", 0.6667, 1.0, 0.1098], ["Si", 0.8333, 0.3333, 0.1098], ["Si", 0.0, 0.6667, 0.1098], ["Si", 0.0, 0.1667, 0.1098], ["C", 0.1667, 0.6667, 0.1236], ["C", 0.3333, 0.0, 0.1236], ["C", 0.1667, 0.1667, 0.1236], ["C", 0.3333, 0.5, 0.1236], ["C", 0.5, 0.8333, 0.1236], ["C", 0.5, 0.3333, 0.1236], ["C", 0.6667, 0.6667, 0.1236], ["C", 0.8333, 0.0, 0.1236], ["C", 0.6667, 0.1667, 0.1236], ["C", 0.8333, 0.5, 0.1236], ["C", 0.0, 0.8333, 0.1236], ["C", 0.0, 0.3333, 0.1236], ["Si", 0.1667, 0.6667, 0.1647], ["Si", 0.3333, 0.0, 0.1647], ["Si", 0.1667, 0.1667, 0.1647], ["Si", 0.3333, 0.5, 0.1647], ["Si", 0.5, 0.8333, 0.1647], ["Si", 0.5, 0.3333, 0.1647], ["Si", 0.6667, 0.6667, 0.1647], ["Si", 0.8333, 0.0, 0.1647], ["Si", 0.6667, 0.1667, 0.1647], ["Si", 0.8333, 0.5, 0.1647], ["Si", 0.0, 0.8333, 0.1647], ["Si", 0.0, 0.3333, 0.1647], ["C", 1.0, 0.5, 0.1783], ["C", 0.1667, 0.8333, 0.1783], ["C", 0.0, 0.0, 0.1783], ["C", 0.1667, 0.3333, 0.1783], ["C", 0.3333, 0.6667, 0.1783], ["C", 0.3333, 0.1667, 0.1783], ["C", 0.5, 0.5, 0.1783], ["C", 0.6667, 0.8333, 0.1783], ["C", 0.5, 1.0, 0.1783], ["C", 0.6667, 0.3333, 0.1783], ["C", 0.8333, 0.6667, 0.1783], ["C", 0.8333, 0.1667, 0.1783], ["Si", 1.0, 0.5, 0.2196], ["Si", 0.1667, 0.8333, 0.2196], ["Si", 0.0, 0.0, 0.2196], ["Si", 0.1667, 0.3333, 0.2196], ["Si", 0.3333, 0.6667, 0.2196], ["Si", 0.3333, 0.1667, 0.2196], ["Si", 0.5, 0.5, 0.2196], ["Si", 0.6667, 0.8333, 0.2196], ["Si", 0.5, 1.0, 0.2196], ["Si", 0.6667, 0.3333, 0.2196], ["Si", 0.8333, 0.6667, 0.2196], ["Si", 0.8333, 0.1667, 0.2196], ["C", 0.1667, 0.6667, 0.2334], ["C", 0.3333, 0.0, 0.2334], ["C", 0.1667, 0.1667, 0.2334], ["C", 0.3333, 0.5, 0.2334], ["C", 0.5, 0.8333, 0.2334], ["C", 0.5, 0.3333, 0.2334], ["C", 0.6667, 0.6667, 0.2334], ["C", 0.8333, 0.0, 0.2334], ["C", 0.6667, 0.1667, 0.2334], ["C", 0.8333, 0.5, 0.2334], ["C", 0.0, 0.8333, 0.2334], ["C", 0.0, 0.3333, 0.2334], ["H", 0.1667, 0.6667, 0.2567], ["H", 0.3333, 0.0, 0.2567], ["H", 0.1667, 0.1667, 0.2567], ["H", 0.3333, 0.5, 0.2567], ["H", 0.5, 0.8333, 0.2567], ["H", 0.5, 0.3333, 0.2567], ["H", 0.6667, 0.6667, 0.2567], ["H", 0.8333, 0.0, 0.2567], ["H", 0.6667, 0.1667, 0.2567], ["H", 0.8333, 0.5, 0.2567], ["H", 0.0, 0.8333, 0.2567], ["H", 0.0, 0.3333, 0.2567], ["O", 0.2777, 0.7876, 0.91], ["Ga", 0.8252, 0.535, 0.7834], ["O", 0.8587, 0.962, 0.8904], ["La", 0.9095, 0.8228, 0.93], ["O", 0.3626, 0.179, 0.6336], ["O", 0.5721, 0.2974, 0.8275], ["O", 0.4741, 0.841, 0.6818], ["Ga", 0.8446, 0.3134, 0.6548], ["O", 0.9527, 0.2659, 0.6816], ["La", 0.0989, 0.1901, 0.8959], ["O", 0.6674, 0.7785, 0.753], ["O", 0.3968, 0.5328, 0.7859], ["O", 0.746, 0.6318, 0.6983], ["O", 0.5713, 0.8045, 0.8598], ["La", 0.55, 0.3605, 0.6688], ["O", 0.1341, 0.8199, 0.8516], ["O", 0.4542, 0.5117, 0.6909], ["O", 0.332, 0.3812, 0.9161], ["La", 0.3849, 0.3349, 0.8135], ["La", 0.6171, 0.7345, 0.8081], ["O", 0.4703, 0.5101, 0.9669], ["O", 0.4445, 0.2976, 0.758], ["O", 0.5082, 0.5203, 0.8482], ["Ga", 0.925, 0.0869, 0.6699], ["O", 0.0848, 0.5565, 0.7029], ["O", 0.7747, 0.932, 0.6898], ["Ga", 0.7234, 0.7853, 0.874], ["O", 0.1708, 0.3356, 0.6352], ["O", 0.3695, 0.715, 0.7435], ["La", 0.8703, 0.3715, 0.9234], ["O", 0.8164, 0.6669, 0.6342], ["O", 0.2728, 0.0846, 0.8096], ["O", 0.8301, 0.9834, 0.8139], ["O", 0.004, 0.0093, 0.9633], ["O", 0.9321, 0.5654, 0.8186], ["O", 0.0034, 0.9559, 0.7691], ["La", 0.5373, 0.5355, 0.7401], ["La", 0.7258, 0.4965, 0.8543], ["Ga", 0.475, 0.1732, 0.7344], ["O", 0.1924, 0.8044, 0.7936], ["O", 0.5028, 0.9919, 0.9666], ["La", 0.5774, 0.4445, 0.9308], ["O", 0.2456, 0.4035, 0.7315], ["Ga", 0.2629, 0.5327, 0.7603], ["O", 0.6807, 0.6519, 0.9028], ["O", 0.083, 0.8352, 0.7022], ["O", 0.9701, 0.6381, 0.9079], ["Ga", 0.3518, 0.9894, 0.7909], ["La", 0.0399, 0.3642, 0.8191], ["O", 0.9073, 0.6336, 0.7501], ["La", 0.9566, 0.6357, 0.672], ["La", 0.5873, 0.9272, 0.7272], ["O", 0.676, 0.8503, 0.9632], ["Ga", 0.1258, 0.7903, 0.89], ["O", 0.8098, 0.7476, 0.8434], ["O", 0.6748, 0.3324, 0.9634], ["O", 0.7613, 0.3414, 0.7751], ["O", 0.6739, 0.3539, 0.897], ["La", 0.7159, 0.0683, 0.8669], ["O", 0.5068, 0.4971, 0.6325], ["O", 0.6482, 0.8635, 0.6294], ["Ga", 0.1773, 0.659, 0.9414], ["O", 0.9911, 0.484, 0.6344], ["La", 0.3745, 0.0297, 0.9286], ["O", 0.6175, 0.0529, 0.9135], ["La", 0.8839, 0.8438, 0.7258], ["O", 0.3806, 0.188, 0.7012], ["O", 0.1471, 0.9683, 0.9043], ["O", 0.0657, 0.0909, 0.6969], ["O", 0.6813, 0.3189, 0.6319], ["O", 0.6732, 0.5634, 0.7928], ["Ga", 0.1301, 0.6883, 0.8253], ["O", 0.8506, 0.1069, 0.7462], ["O", 0.631, 0.1641, 0.7242], ["O", 0.0113, 0.5222, 0.9649], ["O", 0.8271, 0.1671, 0.9635], ["O", 0.9909, 0.0091, 0.6367], ["La", 0.191, 0.176, 0.742], ["O", 0.3349, 0.9989, 0.7502], ["La", 0.6329, 0.709, 0.6652], ["La", 0.2239, 0.4775, 0.6777], ["O", 0.3506, 0.174, 0.9632], ["O", 0.1637, 0.4923, 0.9217], ["O", 0.3219, 0.6524, 0.9654], ["O", 0.7823, 0.3905, 0.6839], ["O", 0.1556, 0.8266, 0.635], ["La", 0.1586, 0.7376, 0.7411], ["O", 0.801, 0.6423, 0.9645], ["O", 0.193, 0.3099, 0.8537], ["O", 0.8006, 0.242, 0.8315], ["O", 0.0998, 0.2248, 0.7891], ["O", 0.3451, 0.6764, 0.6333], ["La", 0.0329, 0.9267, 0.8192], ["O", 0.2093, 0.5882, 0.8407], ["O", 0.1773, 0.8263, 0.9628], ["O", 0.9249, 0.2499, 0.8889], ["Ga", 0.6656, 0.0035, 0.9472], ["La", 0.8839, 0.3393, 0.7298], ["Ga", 0.4748, 0.8804, 0.6438], ["O", 0.5347, 0.0253, 0.7983], ["Ga", 0.659, 0.2192, 0.8052], ["O", 0.8241, 0.1551, 0.6334], ["La", 0.3544, 0.5665, 0.876], ["Ga", 0.2662, 0.4398, 0.9498], ["O", 0.084, 0.4932, 0.7718], ["La", 0.1979, 0.0219, 0.6683], ["Ga", 0.9124, 0.0689, 0.7794]]}, "structure_after_r2scan": {"lattice_angstrom": [[9.228, 5.328, 0.0], [-9.228, 5.328, 0.0], [0.0, 0.0, 45.853]], "sites_fractional": [["Si", 0.997, 0.4921, 0.5979], ["Si", 0.1642, 0.8277, 0.5996], ["Si", 0.9988, 0.9985, 0.6015], ["Si", 0.1671, 0.3303, 0.5998], ["Si", 0.3265, 0.6576, 0.5973], ["Si", 0.3393, 0.1711, 0.5991], ["Si", 0.5012, 0.4989, 0.598], ["Si", 0.6618, 0.8368, 0.5963], ["Si", 0.4982, 1.0, 0.5888], ["Si", 0.6684, 0.3305, 0.5965], ["Si", 0.8331, 0.6635, 0.5983], ["Si", 0.8326, 0.1614, 0.5972], ["C", 0.1633, 0.662, 0.5845], ["C", 0.3301, 0.9983, 0.5846], ["C", 0.1668, 0.1632, 0.5859], ["C", 0.3327, 0.4968, 0.5841], ["C", 0.4926, 0.8289, 0.5827], ["C", 0.5025, 0.3335, 0.5835], ["C", 0.6669, 0.6696, 0.5846], ["C", 0.8339, 0.997, 0.5843], ["C", 0.6672, 0.1635, 0.5823], ["C", 0.8338, 0.4982, 0.5835], ["C", 0.0001, 0.8328, 0.5856], ["C", 0.9992, 0.3285, 0.5839], ["Si", 0.165, 0.6651, 0.5433], ["Si", 0.3317, 0.9997, 0.5423], ["Si", 0.1664, 0.166, 0.5441], ["Si", 0.3324, 0.4986, 0.5432], ["Si", 0.4983, 0.8319, 0.5414], ["Si", 0.5002, 0.3338, 0.5429], ["Si", 0.6674, 0.6674, 0.5432], ["Si", 0.835, 0.9995, 0.5431], ["Si", 0.6676, 0.167, 0.5415], ["Si", 0.8336, 0.5002, 0.5429], ["Si", 1.0, 0.8335, 0.5439], ["Si", 0.0004, 0.3324, 0.5432], ["C", 0.1667, 0.5, 0.5291], ["C", 0.3333, 0.8333, 0.5291], ["C", 0.1667, 1.0, 0.5291], ["C", 0.3333, 0.3333, 0.5291], ["C", 0.5, 0.6667, 0.5291], ["C", 0.5, 0.1667, 0.5291], ["C", 0.6667, 0.5, 0.5291], ["C", 0.8333, 0.8333, 0.5291], ["C", 0.6667, 1.0, 0.5291], ["C", 0.8333, 0.3333, 0.5291], ["C", 0.0, 0.6667, 0.5291], ["C", 0.0, 0.1667, 0.5291], ["Si", 0.1667, 0.5, 0.4878], ["Si", 0.3333, 0.8333, 0.4878], ["Si", 0.1667, 1.0, 0.4878], ["Si", 0.3333, 0.3333, 0.4878], ["Si", 0.5, 0.6667, 0.4878], ["Si", 0.5, 0.1667, 0.4878], ["Si", 0.6667, 0.5, 0.4878], ["Si", 0.8333, 0.8333, 0.4878], ["Si", 0.6667, 1.0, 0.4878], ["Si", 0.8333, 0.3333, 0.4878], ["Si", 0.0, 0.6667, 0.4878], ["Si", 0.0, 0.1667, 0.4878], ["C", 0.1667, 0.6667, 0.4741], ["C", 0.3333, 0.0, 0.4741], ["C", 0.1667, 0.1667, 0.4741], ["C", 0.3333, 0.5, 0.4741], ["C", 0.5, 0.8333, 0.4741], ["C", 0.5, 0.3333, 0.4741], ["C", 0.6667, 0.6667, 0.4741], ["C", 0.8333, 0.0, 0.4741], ["C", 0.6667, 0.1667, 0.4741], ["C", 0.8333, 0.5, 0.4741], ["C", 0.0, 0.8333, 0.4741], ["C", 0.0, 0.3333, 0.4741], ["Si", 0.1667, 0.6667, 0.4329], ["Si", 0.3333, 0.0, 0.4329], ["Si", 0.1667, 0.1667, 0.4329], ["Si", 0.3333, 0.5, 0.4329], ["Si", 0.5, 0.8333, 0.4329], ["Si", 0.5, 0.3333, 0.4329], ["Si", 0.6667, 0.6667, 0.4329], ["Si", 0.8333, 0.0, 0.4329], ["Si", 0.6667, 0.1667, 0.4329], ["Si", 0.8333, 0.5, 0.4329], ["Si", 0.0, 0.8333, 0.4329], ["Si", 0.0, 0.3333, 0.4329], ["C", 1.0, 0.5, 0.4193], ["C", 0.1667, 0.8333, 0.4193], ["C", 0.0, 0.0, 0.4193], ["C", 0.1667, 0.3333, 0.4193], ["C", 0.3333, 0.6667, 0.4193], ["C", 0.3333, 0.1667, 0.4193], ["C", 0.5, 0.5, 0.4193], ["C", 0.6667, 0.8333, 0.4193], ["C", 0.5, 1.0, 0.4193], ["C", 0.6667, 0.3333, 0.4193], ["C", 0.8333, 0.6667, 0.4193], ["C", 0.8333, 0.1667, 0.4193], ["Si", 1.0, 0.5, 0.378], ["Si", 0.1667, 0.8333, 0.378], ["Si", 0.0, 0.0, 0.378], ["Si", 0.1667, 0.3333, 0.378], ["Si", 0.3333, 0.6667, 0.378], ["Si", 0.3333, 0.1667, 0.378], ["Si", 0.5, 0.5, 0.378], ["Si", 0.6667, 0.8333, 0.378], ["Si", 0.5, 1.0, 0.378], ["Si", 0.6667, 0.3333, 0.378], ["Si", 0.8333, 0.6667, 0.378], ["Si", 0.8333, 0.1667, 0.378], ["C", 0.1667, 0.6667, 0.3643], ["C", 0.3333, 0.0, 0.3643], ["C", 0.1667, 0.1667, 0.3643], ["C", 0.3333, 0.5, 0.3643], ["C", 0.5, 0.8333, 0.3643], ["C", 0.5, 0.3333, 0.3643], ["C", 0.6667, 0.6667, 0.3643], ["C", 0.8333, 0.0, 0.3643], ["C", 0.6667, 0.1667, 0.3643], ["C", 0.8333, 0.5, 0.3643], ["C", 0.0, 0.8333, 0.3643], ["C", 0.0, 0.3333, 0.3643], ["H", 0.1667, 0.6667, 0.3409], ["H", 0.3333, 0.0, 0.3409], ["H", 0.1667, 0.1667, 0.3409], ["H", 0.3333, 0.5, 0.3409], ["H", 0.5, 0.8333, 0.3409], ["H", 0.5, 0.3333, 0.3409], ["H", 0.6667, 0.6667, 0.3409], ["H", 0.8333, 0.0, 0.3409], ["H", 0.6667, 0.1667, 0.3409], ["H", 0.8333, 0.5, 0.3409], ["H", 0.0, 0.8333, 0.3409], ["H", 0.0, 0.3333, 0.3409], ["Si", 0.0029, 0.5074, 0.9997], ["Si", 0.1685, 0.8341, 0.9983], ["Si", 0.9997, 0.0022, 0.9984], ["Si", 0.166, 0.3328, 0.0081], ["Si", 0.3336, 0.6705, 0.0011], ["Si", 0.3393, 0.1692, 0.9975], ["Si", 0.4959, 0.499, 0.0015], ["Si", 0.668, 0.8336, 0.9995], ["Si", 0.5016, 0.9995, 0.0015], ["Si", 0.6695, 0.3332, 0.9984], ["Si", 0.8303, 0.6638, 0.999], ["Si", 0.8328, 0.1657, 0.0003], ["C", 0.1684, 0.6699, 0.0141], ["C", 0.3338, 0.0012, 0.0129], ["C", 0.1697, 0.1673, 0.0129], ["C", 0.3311, 0.5016, 0.015], ["C", 0.5014, 0.8326, 0.0143], ["C", 0.5021, 0.3347, 0.0131], ["C", 0.6647, 0.6662, 0.0134], ["C", 0.8342, 0.0005, 0.0137], ["C", 0.6681, 0.1677, 0.0141], ["C", 0.8342, 0.5, 0.0134], ["C", 0.0001, 0.834, 0.0121], ["C", 0.9996, 0.3352, 0.0132], ["Si", 0.1668, 0.6682, 0.0549], ["Si", 0.3333, 0.0002, 0.0543], ["Si", 0.1674, 0.1659, 0.0552], ["Si", 0.3332, 0.5007, 0.0563], ["Si", 0.5003, 0.8333, 0.0551], ["Si", 0.5012, 0.3331, 0.0543], ["Si", 0.6669, 0.6667, 0.0546], ["Si", 0.8327, 0.9991, 0.0546], ["Si", 0.6667, 0.1668, 0.0548], ["Si", 0.8333, 0.5003, 0.0544], ["Si", 0.9997, 0.833, 0.0538], ["Si", 0.9991, 0.3336, 0.0556], ["C", 0.1667, 0.5, 0.0685], ["C", 0.3333, 0.8333, 0.0685], ["C", 0.1667, 1.0, 0.0685], ["C", 0.3333, 0.3333, 0.0685], ["C", 0.5, 0.6667, 0.0685], ["C", 0.5, 0.1667, 0.0685], ["C", 0.6667, 0.5, 0.0685], ["C", 0.8333, 0.8333, 0.0685], ["C", 0.6667, 1.0, 0.0685], ["C", 0.8333, 0.3333, 0.0685], ["C", 0.0, 0.6667, 0.0685], ["C", 0.0, 0.1667, 0.0685], ["Si", 0.1667, 0.5, 0.1098], ["Si", 0.3333, 0.8333, 0.1098], ["Si", 0.1667, 1.0, 0.1098], ["Si", 0.3333, 0.3333, 0.1098], ["Si", 0.5, 0.6667, 0.1098], ["Si", 0.5, 0.1667, 0.1098], ["Si", 0.6667, 0.5, 0.1098], ["Si", 0.8333, 0.8333, 0.1098], ["Si", 0.6667, 1.0, 0.1098], ["Si", 0.8333, 0.3333, 0.1098], ["Si", 0.0, 0.6667, 0.1098], ["Si", 0.0, 0.1667, 0.1098], ["C", 0.1667, 0.6667, 0.1236], ["C", 0.3333, 0.0, 0.1236], ["C", 0.1667, 0.1667, 0.1236], ["C", 0.3333, 0.5, 0.1236], ["C", 0.5, 0.8333, 0.1236], ["C", 0.5, 0.3333, 0.1236], ["C", 0.6667, 0.6667, 0.1236], ["C", 0.8333, 0.0, 0.1236], ["C", 0.6667, 0.1667, 0.1236], ["C", 0.8333, 0.5, 0.1236], ["C", 0.0, 0.8333, 0.1236], ["C", 0.0, 0.3333, 0.1236], ["Si", 0.1667, 0.6667, 0.1647], ["Si", 0.3333, 0.0, 0.1647], ["Si", 0.1667, 0.1667, 0.1647], ["Si", 0.3333, 0.5, 0.1647], ["Si", 0.5, 0.8333, 0.1647], ["Si", 0.5, 0.3333, 0.1647], ["Si", 0.6667, 0.6667, 0.1647], ["Si", 0.8333, 0.0, 0.1647], ["Si", 0.6667, 0.1667, 0.1647], ["Si", 0.8333, 0.5, 0.1647], ["Si", 0.0, 0.8333, 0.1647], ["Si", 0.0, 0.3333, 0.1647], ["C", 1.0, 0.5, 0.1783], ["C", 0.1667, 0.8333, 0.1783], ["C", 0.0, 0.0, 0.1783], ["C", 0.1667, 0.3333, 0.1783], ["C", 0.3333, 0.6667, 0.1783], ["C", 0.3333, 0.1667, 0.1783], ["C", 0.5, 0.5, 0.1783], ["C", 0.6667, 0.8333, 0.1783], ["C", 0.5, 1.0, 0.1783], ["C", 0.6667, 0.3333, 0.1783], ["C", 0.8333, 0.6667, 0.1783], ["C", 0.8333, 0.1667, 0.1783], ["Si", 1.0, 0.5, 0.2196], ["Si", 0.1667, 0.8333, 0.2196], ["Si", 0.0, 0.0, 0.2196], ["Si", 0.1667, 0.3333, 0.2196], ["Si", 0.3333, 0.6667, 0.2196], ["Si", 0.3333, 0.1667, 0.2196], ["Si", 0.5, 0.5, 0.2196], ["Si", 0.6667, 0.8333, 0.2196], ["Si", 0.5, 1.0, 0.2196], ["Si", 0.6667, 0.3333, 0.2196], ["Si", 0.8333, 0.6667, 0.2196], ["Si", 0.8333, 0.1667, 0.2196], ["C", 0.1667, 0.6667, 0.2334], ["C", 0.3333, 0.0, 0.2334], ["C", 0.1667, 0.1667, 0.2334], ["C", 0.3333, 0.5, 0.2334], ["C", 0.5, 0.8333, 0.2334], ["C", 0.5, 0.3333, 0.2334], ["C", 0.6667, 0.6667, 0.2334], ["C", 0.8333, 0.0, 0.2334], ["C", 0.6667, 0.1667, 0.2334], ["C", 0.8333, 0.5, 0.2334], ["C", 0.0, 0.8333, 0.2334], ["C", 0.0, 0.3333, 0.2334], ["H", 0.1667, 0.6667, 0.2567], ["H", 0.3333, 0.0, 0.2567], ["H", 0.1667, 0.1667, 0.2567], ["H", 0.3333, 0.5, 0.2567], ["H", 0.5, 0.8333, 0.2567], ["H", 0.5, 0.3333, 0.2567], ["H", 0.6667, 0.6667, 0.2567], ["H", 0.8333, 0.0, 0.2567], ["H", 0.6667, 0.1667, 0.2567], ["H", 0.8333, 0.5, 0.2567], ["H", 0.0, 0.8333, 0.2567], ["H", 0.0, 0.3333, 0.2567], ["O", 0.3247, 0.8074, 0.9105], ["Ga", 0.8621, 0.542, 0.783], ["O", 0.9235, 0.9792, 0.8861], ["La", 0.964, 0.8405, 0.9302], ["O", 0.3647, 0.1766, 0.6339], ["O", 0.5775, 0.2907, 0.8282], ["O", 0.4523, 0.8875, 0.6842], ["Ga", 0.8584, 0.3048, 0.6548], ["O", 0.9661, 0.2543, 0.6813], ["La", 0.1435, 0.2098, 0.8966], ["O", 0.6905, 0.7758, 0.7534], ["O", 0.4267, 0.5375, 0.7846], ["O", 0.7714, 0.6279, 0.6988], ["O", 0.6208, 0.8227, 0.8612], ["La", 0.5706, 0.3652, 0.6681], ["O", 0.1784, 0.8392, 0.8502], ["O", 0.4863, 0.5376, 0.6892], ["O", 0.395, 0.4501, 0.9107], ["La", 0.4036, 0.3383, 0.8126], ["La", 0.661, 0.7376, 0.8054], ["O", 0.4637, 0.4947, 0.9665], ["O", 0.4733, 0.2983, 0.7581], ["O", 0.5349, 0.5354, 0.8465], ["Ga", 0.9461, 0.0765, 0.6733], ["O", 0.1081, 0.5476, 0.7012], ["O", 0.7822, 0.9251, 0.691], ["Ga", 0.7781, 0.8026, 0.872], ["O", 0.172, 0.3333, 0.6344], ["O", 0.3972, 0.6958, 0.7377], ["La", 0.8813, 0.3548, 0.9243], ["O", 0.8307, 0.6551, 0.6336], ["O", 0.2873, 0.0836, 0.8018], ["O", 0.8544, 0.0245, 0.8176], ["O", 0.0074, 0.0166, 0.9636], ["O", 0.9699, 0.5743, 0.8178], ["O", 0.0001, 0.9425, 0.7756], ["La", 0.554, 0.5327, 0.7377], ["La", 0.7507, 0.4945, 0.8511], ["Ga", 0.5013, 0.1754, 0.7337], ["O", 0.2582, 0.7932, 0.7917], ["O", 0.5122, 0.9926, 0.9661], ["La", 0.6237, 0.4796, 0.9301], ["O", 0.2689, 0.3875, 0.7311], ["Ga", 0.2884, 0.525, 0.759], ["O", 0.7497, 0.6773, 0.9013], ["O", 0.1022, 0.8268, 0.7029], ["O", 0.0344, 0.6646, 0.9109], ["Ga", 0.3779, 0.9887, 0.7887], ["La", 0.0437, 0.3717, 0.8148], ["O", 0.94, 0.6324, 0.7491], ["La", 0.9799, 0.6287, 0.6724], ["La", 0.6129, 0.9303, 0.7284], ["O", 0.6718, 0.8419, 0.9635], ["Ga", 0.1811, 0.8155, 0.8887], ["O", 0.849, 0.758, 0.8399], ["O", 0.6731, 0.3295, 0.963], ["O", 0.8081, 0.3456, 0.7783], ["O", 0.6994, 0.3666, 0.8983], ["La", 0.7637, 0.0817, 0.865], ["O", 0.5123, 0.5002, 0.6328], ["O", 0.6324, 0.8572, 0.6312], ["Ga", 0.1749, 0.6664, 0.939], ["O", 0.993, 0.4767, 0.6334], ["La", 0.4223, 0.0632, 0.9271], ["O", 0.659, 0.0714, 0.9135], ["La", 0.9109, 0.8371, 0.7291], ["O", 0.41, 0.2, 0.7011], ["O", 0.1978, 0.9914, 0.9037], ["O", 0.0868, 0.0797, 0.6986], ["O", 0.6825, 0.313, 0.6309], ["O", 0.7036, 0.5554, 0.7937], ["Ga", 0.1649, 0.7019, 0.8243], ["O", 0.8699, 0.1025, 0.7463], ["O", 0.6596, 0.1676, 0.7258], ["O", 0.0142, 0.5179, 0.9646], ["O", 0.8339, 0.1669, 0.9646], ["O", 0.9912, 0.9976, 0.6378], ["La", 0.2154, 0.1634, 0.7463], ["O", 0.3593, 0.9962, 0.7475], ["La", 0.6832, 0.712, 0.6635], ["La", 0.2389, 0.4541, 0.6793], ["O", 0.3467, 0.1701, 0.9624], ["O", 0.1752, 0.4945, 0.9236], ["O", 0.33, 0.6627, 0.9652], ["O", 0.7984, 0.3843, 0.6832], ["O", 0.1714, 0.8279, 0.6348], ["La", 0.195, 0.7335, 0.7393], ["O", 0.815, 0.6547, 0.9638], ["O", 0.1987, 0.2336, 0.85], ["O", 0.8149, 0.2752, 0.8363], ["O", 0.1203, 0.2307, 0.7882], ["O", 0.3339, 0.6647, 0.6334], ["La", 0.0735, 0.9864, 0.8277], ["O", 0.2239, 0.5802, 0.8404], ["O", 0.1748, 0.826, 0.9624], ["O", 0.9635, 0.2584, 0.8902], ["Ga", 0.6769, 0.0014, 0.9478], ["La", 0.9071, 0.337, 0.73], ["Ga", 0.4666, 0.8305, 0.6502], ["O", 0.5651, 0.0371, 0.796], ["Ga", 0.6777, 0.2262, 0.8061], ["O", 0.8185, 0.1488, 0.6322], ["La", 0.4042, 0.6132, 0.872], ["Ga", 0.3359, 0.5159, 0.9422], ["O", 0.1103, 0.4931, 0.7685], ["La", 0.2301, 0.0145, 0.6712], ["Ga", 0.9297, 0.0714, 0.7806]]}, "definitions": "The barrier for holes is the channel's valence edge less the insulator's, and that for electrons is the insulator's conduction edge less the channel's. By our own rule, the glass's valence edge passes over one filled level for every 20 anions, which in oxides usually puts it 0.2 to 0.7 eV under the highest, and with nitrogen can put it further. Its conduction edge passes over up to as many empty levels that are spread over fewer than ten atoms.", "run_times": ["r²SCAN and HSE06 on the channel's crystal (8 atoms): 8 s on 16 vCPUs (Intel Xeon).", "melt, quench and vibrations of the glass with PET-MAD, 6 runs (100 atoms): 925 to 2,149 s each on 4 vCPUs (AMD EPYC, Intel Xeon).", "r²SCAN relaxation of the glass in the DFT code, 6 runs (100 atoms): 144 to 600 s each on 16 vCPUs (AMD EPYC).", "levels of the glass in the DFT code, once with HSE06 and twice with dielectric-dependent PBE0, 6 runs (100 atoms): 343 to 1,923 s each on 16 vCPUs (AMD EPYC, Intel Xeon).", "melt and quench of the insulator on the channel with PET-MAD, 10 runs (275 atoms): 836 to 1,544 s each on 16 vCPUs (AMD EPYC, Intel Xeon).", "r²SCAN relaxation of the stack in the DFT code, 10 runs (371 atoms): 251 to 523 s each on 16 vCPUs (AMD EPYC, Intel Xeon)."]}